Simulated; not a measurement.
{"formula": "CsNa2CuBr4", "space_group": "Cmcm", "property": "relaxed structure and formation energy", "method": {"name": "r²SCAN+rVV10", "program": "dft"}, "notes": ["A learned potential took the relaxation's first steps, and DFT finished it. No distortion of lower symmetry was looked for, except any that an order of spins or orbitals brings, so the crystal may be unstable against one.", "The hull is built from a list of measured and predicted phases of these elements, in the same method. Most of those were relaxed by a learned potential and then loosely by DFT, which in a few left the potential's cell as it was.", "In our tests the cohesive energies of 22 transition metals missed by 0.4 eV per atom on average, and a compound carries its elements' errors in proportion.", "A label such as Br1 counts that element's sites, in the structure's order.", "The formation energy is relative to bcc Cs, bcc Na, fcc Cu and solid Br₂.", "Our list of phases has no other structure of this formula, so none was compared.", "r²SCAN binds monovalent Cu in halides too weakly against divalent Cu and the metal, by 0.3 to 0.5 eV for each Cu atom in our tests against measurement. So it makes the real CuCl, CuBr and CuI unstable, and halides with less Cu too stable.", "r²SCAN+rVV10 puts Cu's and Ag's filled d levels too high, so such a compound's gap is typically 1 to 2 eV too narrow, and can close."], "structure": {"cell": {"a": 4.242, "b": 14.854, "c": 14.719}, "sites": [["Cs", "4c", 0, 0.1076, 0.25], ["Na", "8f", 0, 0.372, 0.0515], ["Cu", "4c", 0, 0.8301, 0.25], ["Br", "4a", 0, 0, 0], ["Br", "4c", 0, 0.4176, 0.25], ["Br", "8f", 0, 0.2568, 0.6106]], "relaxed_in": "r²SCAN+rVV10", "before_relaxation": {"source": "a calculated one from the Alexandria database", "space_group": "Cmcm", "cell": {"a": 4.341, "b": 15.133, "c": 15.16}, "sites": [["Cs", "4c", 0, 0.1088, 0.25], ["Na", "8f", 0, 0.3722, 0.0512], ["Cu", "4c", 0, 0.8312, 0.25], ["Br", "4a", 0, 0, 0], ["Br", "4c", 0, 0.4168, 0.25], ["Br", "8f", 0, 0.255, 0.6123]]}}, "values": {"formation_energy_eV_per_atom": -1.485, "energy_above_hull_meV_per_atom": 24, "cohesive_energy_eV_per_atom": 3.12, "band_gap_eV": 2.69, "gap_is_direct": true, "least_direct_gap_eV": 2.69, "density_g_per_cm3": 4.02, "volume_Å3_per_atom": 28.99, "magnetic_order": "none", "dimensions_of_bonding": 3, "is_polar": false, "nearest_neighbours_Å": {"Cu–Br": 2.42, "Na–Br": 2.94, "Cs–Br": 3.53}, "neighbours": {"Cs": "8 Br (2 at 3.53, 4 at 3.57 and 2 at 4.01 Å) and 2 Cu at 3.93 Å [1 more Br at 4.61 Å]", "Na": "6 Br at 2.94 to 3.00 Å [NaBr₆ octahedron, angles 82 to 100°]", "Cu": "4 Br (2 at 2.42 and 2 at 2.49 Å) [CuBr₄ tetrahedron, angles 106 to 117°]", "Br1": "4 Na at 2.95 Å and 2 Cs at 4.01 Å", "Br2": "2 Cu at 2.49 Å (117° apart), 2 Na at 3.00 Å and 2 Cs at 3.53 Å", "Br3": "1 Cu at 2.42 Å, 3 Na (1 at 2.94 and 2 at 2.99 Å) and 2 Cs at 3.57 Å"}, "shortest_distances_of_other_pairs_Å": {"Na–Cu": 3.66}, "lowest_mixture_of_other_formulas": [{"formula": "NaBr", "space_group": "Fm-3m", "share_of_atoms": 0.5, "formation_energy_eV_per_atom": -1.8, "structure_is_from": "the Materials Project"}, {"formula": "Cs3Cu2Br5", "space_group": "Pnma", "share_of_atoms": 0.357, "formation_energy_eV_per_atom": -1.389, "structure_is_from": "the Materials Project"}, {"formula": "CsCu2Br4", "space_group": "I4/m", "share_of_atoms": 0.125, "formation_energy_eV_per_atom": -0.904, "structure_is_from": "Alexandria"}, {"formula": "Cu", "share_of_atoms": 0.018}], "energy_above_that_mixture_meV_per_atom": 24}, "notes_on_the_results": {"notes": ["Through its 6 Br, Na shares edges with 5 Na and 2 Cu, and corners with 3 Na (Na–Br–Na 154 to 180°) and 1 Cu. Through its 4 Br, Cu shares edges with 4 Na, and corners with 2 Na and 2 Cu (Cu–Br–Cu 117°). That count leaves out Cs.", "No moments survive from a start with parallel spins.", "The band gap is direct, at Γ."], "on_the_method": {"known_error": "On compounds with a large volume per atom in our tests, it missed measured formation enthalpies by 0.06 eV per atom and volumes by 1.7% on average. Its competing phases and elements may have used any of our builds. Put on one zero, their energies agreed within 0.13 meV per atom in nine of ten, but about one magnetic run in fifty ended in another state."}}, "run_times": {"relaxation_and_ground_state": ["The learned potential PET-MAD, first guess at the structure, which DFT may not use (16 atoms): 13 s on 4 vCPUs (AMD EPYC).", "r²SCAN+rVV10 single point, 2 runs (16 atoms): 20 s (24 k-points, spin-polarised) and 26 s (80 k-points) on 4 vCPUs (Intel Xeon).", "r²SCAN+rVV10 relaxation (16 atoms, 24 k-points, 5 steps): 11 s on 16 vCPUs (Intel Xeon).", "r²SCAN+rVV10 single point with band energies (16 atoms, 24 k-points, bands at 60 k-points): 6 s on 16 vCPUs (AMD EPYC).", "r²SCAN+rVV10 single point with band energies (16 atoms, 24 k-points, bands at 5 k-points): 19 s on 4 vCPUs (Intel Xeon).", "Together these used 9.7 vCPU-minutes."]}}